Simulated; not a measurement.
{"formula": "EuSi2O2N2", "space_group": "P1", "property": "effective masses", "method": {"name": "r²SCAN without spin–orbit coupling or phonons, as the bare bands' conductivity masses, averaged over each edge's carriers at 300 K", "program": "The DFT code and BoltzTraP2 26.3.1", "known_error": "We have no test on magnets or on bands as narrow as its holes', whose masses depend strongly on the functional, and whose real carriers often hop as small polarons."}, "notes": ["A carrier's mass is the harmonic mean over directions.", "The distance to the next band is the least at one k-point, among the states within 0.1 eV of the edge.", "A density-of-states mass is that of one band with both spins which would hold as many carriers.", "Spin–orbit coupling on its heavy atoms can change the masses markedly.", "The moments are held in their order, which a real crystal may have lost at 300 K. Another order, even of nearly the same energy, can halve or double a heavy mass.", "Values are capped at 50 mₑ. A heavier mass is only rough, and the interpolation's noise can make it far too light.", "r²SCAN puts europium's filled 4f states too high, so the holes here may be theirs where a real crystal's aren't.", "Coordinates of k are in the reciprocal axes of the conventional cell.", "The remaining notes are on the crystal's structure and ground state.", "r²SCAN can make the volume of a compound of divalent Eu 5% too small.", "r²SCAN puts europium's filled 4f states too high, so the real gap may be much wider than r²SCAN's.", "r²SCAN can choose the wrong magnetic order, or give one to a crystal that really has none."], "caution": "Some of these results are doubtful; see the notes after them.", "values": {"electron_mass_mₑ": 0.59, "electron_masses_by_direction_mₑ": {"at 3° from c": 0.49, "at 17° from b": 0.64, "at 17° from the normal to the bc plane": 0.67}, "electron_density_of_states_mass_mₑ": 0.37, "effective_density_of_conduction_states_at_300_K_per_cm3": 5.6e+18, "conduction_bottom_at": "Γ", "distance_to_the_next_conduction_band_of_its_spin_eV": 0.49, "distance_to_the_conduction_bottom_of_the_other_spin_eV": 0.43, "hole_mass_mₑ": "over 50", "hole_masses_by_direction_mₑ": {"at 16° from [10−1]": "over 50", "at 15° from [101]": "over 50", "normal to the ac plane": "over 50"}, "hole_density_of_states_mass_mₑ": 47, "effective_density_of_valence_states_at_300_K_per_cm3": 8.1e+21, "valence_top_at": "zone-boundary point k = (0, 0.5, 0)", "distance_to_the_next_valence_band_of_its_spin_eV": 0.0, "distance_to_the_valence_top_of_the_other_spin_eV": "over 3"}, "structure": {"cell": {"a": 7.087, "b": 7.249, "c": 7.259, "alpha": 88.76, "beta": 84.85, "gamma": 75.92}, "sites": [["Eu", "1a", 0, 0, 0], ["Eu", "1a", 0.0115, 0.0106, 0.5097], ["Eu", "1a", 0.4768, 0.1058, 0.2522], ["Eu", "1a", 0.49, 0.1154, 0.7603], ["Si", "1a", 0.1273, 0.4497, 0.9375], ["Si", "1a", 0.2167, 0.4541, 0.5251], ["Si", "1a", 0.3214, 0.6655, 0.1835], ["Si", "1a", 0.4088, 0.666, 0.7739], ["Si", "1a", 0.6247, 0.4597, 0.4364], ["Si", "1a", 0.7077, 0.4563, 0.0243], ["Si", "1a", 0.8278, 0.6564, 0.69], ["Si", "1a", 0.9117, 0.6594, 0.2754], ["O", "1a", 0.2124, 0.235, 0.0065], ["O", "1a", 0.2283, 0.2297, 0.514], ["O", "1a", 0.259, 0.8849, 0.2486], ["O", "1a", 0.2751, 0.8788, 0.7557], ["O", "1a", 0.6789, 0.2399, 0.5007], ["O", "1a", 0.6783, 0.2424, 0.0104], ["O", "1a", 0.8094, 0.8721, 0.758], ["O", "1a", 0.8081, 0.8835, 0.2683], ["N", "1a", 0.1119, 0.6164, 0.11], ["N", "1a", 0.2774, 0.4962, 0.7453], ["N", "1a", 0.3916, 0.5057, 0.3611], ["N", "1a", 0.493, 0.6256, 0.9934], ["N", "1a", 0.6143, 0.6196, 0.6159], ["N", "1a", 0.7703, 0.5031, 0.2432], ["N", "1a", 0.8944, 0.4907, 0.8647], ["N", "1a", 0.9963, 0.6099, 0.4949]], "relaxed_in": "r²SCAN", "starting_structure": "a calculated one from the Materials Project"}, "ground_state": {"method": "r²SCAN", "program": "dft", "energy_above_hull_meV_per_atom": 0, "magnetic_order": "ferromagnetic", "kind_of_order_is_decided_in_this_method": false}, "notes_on_the_results": {"notes": ["The valence band comes within 0.02 eV of its top at Γ too.", "Holes, whose edge lies at the zone-boundary point k = (0, 0.5, 0): 210 mₑ at 16° from [10−1], 270 at 15° from [101] and 3400 normal to the ac plane, with a harmonic mean of 340. Their band comes within 0.02 eV of that edge at Γ, where the gap counts as direct. Their density-of-states mass, that of one band with both spins which would hold as many carriers as all their valleys do, is 47.0 mₑ. At the edge's own wavevector, the next band of its spin lies 0.01 eV lower. Among the states within 0.1 eV of the edge, that vertical distance falls to zero. The other spin's edge lies about 3.88 eV lower.", "The gap of these bands, 0.65 eV, is well under HSE06's, 2.66, so their edges may be other states than the real ones, or have other shapes.", "The interpolation failed our checks on a uniform k-mesh of 144 points, so these masses are from one of 432, with any finer points near the band edges.", "A check of the slopes at some points suggests that the interpolation makes the holes about 9% too heavy.", "The remaining notes are on the crystal's structure and ground state.", "The magnetic order is undecided, since the lowest states are too close to rank with confidence.", "The gap depends on the order: in r²SCAN and on the same k-points, another state, with opposed spins and no net moment, has a gap that is 0.13 eV wider."]}, "run_times": {"this_property": ["r²SCAN single point with band energies, 11 runs (28 atoms, 140 k-points, spin-polarised): from 1.9 min (bands at 74 k-points) to 4.0 min (bands at 380 k-points) on 16 vCPUs (AMD EPYC), summing to 35 min.", "BoltzTraP2, band interpolation and Boltzmann transport, 2 runs (28 atoms, 30 bands): 14 s (442 irreducible k-points) and 41 s (1,201 irreducible k-points) on 4 vCPUs (AMD EPYC).", "Together these used 9.3 vCPU-hours."]}}